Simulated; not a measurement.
{"formula": "Y5AgS8", "space_group": "I-4", "property": "infrared spectrum", "method": {"name": "r²SCAN, from the harmonic vibrations at Γ and the Born charges", "program": "dft", "known_error": "In our tests of r²SCAN on 200 measured infrared and Raman lines of 41 crystals, half of the frequencies were within 1.6% and nine in ten within 7%, soft ones worst, but no intensity was compared with a measurement."}, "notes": ["By symmetry, the optical modes are 9A, seen in Raman spectra alone; and 10B + 10E, seen in both Raman and infrared spectra.", "Only a few kinds of bond are examined in naming a mode's motion, so it may also stretch others.", "The lines are at their harmonic, transverse frequencies. Stability away from Γ wasn't calculated. Intensities are areas, averaged over directions and for a mole of the formula as it's written. A relative one has the largest as 100, and is null where symmetry forbids the line. Brackets give the direction of the field that is absorbed. Only the main shares of the kinetic energy are given.", "The remaining notes are on the crystal's structure and ground state.", "r²SCAN puts Cu's and Ag's filled d levels too high, so such a compound's gap is typically 0.6 to 1.1 eV too narrow, and can close."], "values": {"infrared_active_lines": 20, "strongest_line_cm-1": 226, "its_intensity_km_per_mol": 1902, "total_intensity_km_per_mol": 8001, "highest_polar_longitudinal_frequency_cm-1": 332, "lines": [{"frequency_cm-1": 38, "symmetry": "B (∥ c)", "relative_intensity": 0, "raman_active": true, "kinetic_energy": "Ag 84%", "motion": "stretches Ag–S"}, {"frequency_cm-1": 61, "symmetry": "E (⊥ c)", "relative_intensity": 0, "raman_active": true, "kinetic_energy": "Ag 77%, Y 15%"}, {"frequency_cm-1": 68, "symmetry": "A", "relative_intensity": null, "raman_active": true, "kinetic_energy": "Y 96%"}, {"frequency_cm-1": 78, "symmetry": "B (∥ c)", "relative_intensity": 3, "raman_active": true, "kinetic_energy": "Y 90%"}, {"frequency_cm-1": 92, "symmetry": "E (⊥ c)", "relative_intensity": 15, "raman_active": true, "kinetic_energy": "Y 84%"}, {"frequency_cm-1": 101, "symmetry": "A", "relative_intensity": null, "raman_active": true, "kinetic_energy": "Y 75%, S 25%"}, {"frequency_cm-1": 108, "symmetry": "B (∥ c)", "relative_intensity": 0, "raman_active": true, "kinetic_energy": "Y 90%"}, {"frequency_cm-1": 120, "symmetry": "B (∥ c)", "relative_intensity": 10, "raman_active": true, "kinetic_energy": "S 58%, Y 42%"}, {"frequency_cm-1": 125, "symmetry": "E (⊥ c)", "relative_intensity": 62, "raman_active": true, "kinetic_energy": "S 65%, Y 28%"}, {"frequency_cm-1": 141, "symmetry": "E (⊥ c)", "relative_intensity": 25, "raman_active": true, "kinetic_energy": "Y 65%, S 35%"}, {"frequency_cm-1": 161, "symmetry": "A", "relative_intensity": null, "raman_active": true, "kinetic_energy": "Y 80%, S 20%"}, {"frequency_cm-1": 171, "symmetry": "B (∥ c)", "relative_intensity": 23, "raman_active": true, "kinetic_energy": "S 56%, Y 44%"}, {"frequency_cm-1": 173, "symmetry": "E (⊥ c)", "relative_intensity": 7, "raman_active": true, "kinetic_energy": "Y 51%, S 48%"}, {"frequency_cm-1": 183, "symmetry": "A", "relative_intensity": null, "raman_active": true, "kinetic_energy": "S 91%"}, {"frequency_cm-1": 207, "symmetry": "A", "relative_intensity": null, "raman_active": true, "kinetic_energy": "S 83%, Y 17%", "motion": "stretches Y–S"}, {"frequency_cm-1": 213, "symmetry": "E (⊥ c)", "relative_intensity": 59, "raman_active": true, "kinetic_energy": "S 77%, Y 23%", "motion": "stretches Y–S"}, {"frequency_cm-1": 222, "symmetry": "B (∥ c)", "relative_intensity": 76, "raman_active": true, "kinetic_energy": "S 53%, Y 47%", "motion": "stretches Y–S"}, {"frequency_cm-1": 226, "symmetry": "E (⊥ c)", "relative_intensity": 100, "raman_active": true, "kinetic_energy": "S 52%, Y 48%", "motion": "stretches Y–S"}, {"frequency_cm-1": 237, "symmetry": "B (∥ c)", "relative_intensity": 24, "raman_active": true, "kinetic_energy": "S 84%, Y 16%"}, {"frequency_cm-1": 244, "symmetry": "E (⊥ c)", "relative_intensity": 4, "raman_active": true, "kinetic_energy": "S 82%, Y 18%", "motion": "stretches Y–S"}, {"frequency_cm-1": 246, "symmetry": "A", "relative_intensity": null, "raman_active": true, "kinetic_energy": "S 87%", "motion": "stretches Y–S"}, {"frequency_cm-1": 251, "symmetry": "B (∥ c)", "relative_intensity": 9, "raman_active": true, "kinetic_energy": "S 95%", "motion": "stretches Y–S"}, {"frequency_cm-1": 258, "symmetry": "E (⊥ c)", "relative_intensity": 3, "raman_active": true, "kinetic_energy": "S 89%"}, {"frequency_cm-1": 279, "symmetry": "A", "relative_intensity": null, "raman_active": true, "kinetic_energy": "S 92%"}, {"frequency_cm-1": 280, "symmetry": "B (∥ c)", "relative_intensity": 0, "raman_active": true, "kinetic_energy": "S 99%", "motion": "stretches Y–S"}, {"frequency_cm-1": 283, "symmetry": "A", "relative_intensity": null, "raman_active": true, "kinetic_energy": "S 99%"}, {"frequency_cm-1": 304, "symmetry": "A", "relative_intensity": null, "raman_active": true, "kinetic_energy": "S 100%", "motion": "stretches Y–S"}, {"frequency_cm-1": 311, "symmetry": "E (⊥ c)", "relative_intensity": 2, "raman_active": true, "kinetic_energy": "S 98%", "motion": "stretches Y–S"}, {"frequency_cm-1": 319, "symmetry": "B (∥ c)", "relative_intensity": 0, "raman_active": true, "kinetic_energy": "S 100%", "motion": "stretches Y–S"}]}, "structure": {"cell": {"a": 8.346, "c": 8.357}, "sites": [["Ag", "2a", 0, 0, 0], ["Y", "2c", 0, 0.5, 0.25], ["Y", "8g", 0.1378, 0.2531, 0.6317], ["S", "8g", 0.0675, 0.3185, 0.9465], ["S", "8g", 0.0715, 0.1884, 0.3199]], "relaxed_in": "r²SCAN", "starting_structure": "a calculated one from the Alexandria database"}, "ground_state": {"method": "r²SCAN", "program": "dft", "energy_above_hull_meV_per_atom": 49, "magnetic_order": "none"}, "notes_on_the_results": {"notes": ["The Born charges, as means over directions and each element's atoms, are 1.37 for Ag, 4.00 for Y and −2.67 for S. A line's dipole needn't follow from the mean Born charges, since their principal values run from −3.20 to −2.06 for S."]}, "run_times": {"this_property": ["r²SCAN DFPT Γ-point phonons, permittivity and Born charges with their ground state (14 atoms, 4×4×4 k-mesh, further k-points of its own for the field's response): 60 s on 16 vCPUs (Intel Xeon)."]}}